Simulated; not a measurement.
{"series": "Co(acac)2* → Co(acac)* + acac* (acac is acetylacetonate, C5H7O2), on the clean faces of conductors", "what_changes": "the face", "about": "These values are gathered from the members' own records, and the series may have further members that aren't given here. A pair of members is compared in the methods that have both. The methods disagree on it if two put it in opposite orders, each by more than any stated margin, and it's otherwise too close to tell if one is within that margin. Signs are counted likewise. A percentage is null where the mean size is within the margin. Agreement between methods doesn't show that they're right.", "quantities": [{"quantity": "the reaction's energy, in eV", "methods_and_checks": ["Plane-wave PAW DFT. rev-vdW-DF2 made the structures and vibrations, from starts that learned potentials proposed, and r²SCAN+rVV10, optB88-vdW and RPBE are single points on those structures. optB88-vdW is close kin to rev-vdW-DF2, so their agreement shows little, and RPBE has no dispersion, so it binds large fragments too weakly. A star marks what is adsorbed. Each fragment is alone in its cell on a clean face, where a film that grows is crowded and rough. Energies are electronic, with no zero-point energy unless they say so. Against 9 binding energies of H, O and small molecules on Ru, Rh and Ir, derived from measurements, the mean absolute error was 0.33 eV (29% of the mean size) in rev-vdW-DF2, 0.49 (43%) in r²SCAN+rVV10, 0.33 (29%) in optB88-vdW and 0.29 (25%) in RPBE. In rev-vdW-DF2, all of them were too strong. RPBE's error is mostly that of NH₃ and two alkanes, which it binds too weakly or not at all. In rev-vdW-DF2, 7 differences between them of over 0.2 eV (0.61 on average) were 25% off, and 100% had the right sign. So rev-vdW-DF2 missed our pass mark (0.2 eV and 25%, with differences under 50% off and 85% right in sign). Trends between faces are barely tested. No measured case had a halogen, a precursor or a large ligand, or was on Mo or a compound. In all 26 whole reactions that were checked against tabulated enthalpies (of metal halides, carbonyls and RuO₄), all four methods put the way from the gaseous precursor to the film too far uphill, by a mean 1.6 to 1.9 eV a molecule (47% to 57% of the mean size). Their spread doesn't show this error, and how it's shared among the steps is unknown."], "members": [{"member": "Co(0001)", "note": "Co(acac)2* changes the cell's moment by -1.5 μB in rev-vdW-DF2, but by +0.7 in r²SCAN+rVV10, so their magnetic states may differ.", "rev-vdW-DF2": 0.16, "r²SCAN+rVV10": -0.04, "optB88-vdW": 0.28, "RPBE": 0.0}, {"member": "CoAl(110)", "note": "Co(acac)2* has a moment, but r²SCAN+rVV10 would make the whole slab a magnet. So that method ran without spin, and its energy includes rev-vdW-DF2's change with spin, of -0.01 eV. Co(acac)2* had the program's warning on its electronic state: unconfirmed state. Co(acac)* has a moment, but r²SCAN+rVV10 would make the whole slab a magnet. So that method ran without spin, and its energy includes rev-vdW-DF2's change with spin, of -0.55 eV. Co(acac)* had the program's warning on its electronic state: lower energy magnetic state.", "rev-vdW-DF2": -0.27, "optB88-vdW": -0.24, "RPBE": -0.63}, {"member": "CoSi(100)", "note": "Co(acac)* has a moment, but r²SCAN+rVV10 would make the whole slab a magnet. So that method ran without spin, and its energy includes rev-vdW-DF2's change with spin, of -0.03 eV.", "rev-vdW-DF2": -0.65, "r²SCAN+rVV10": -0.54, "optB88-vdW": -0.44, "RPBE": -0.45}, {"member": "CoSi₂(110)", "rev-vdW-DF2": -1.63, "r²SCAN+rVV10": -1.48, "optB88-vdW": -1.41, "RPBE": -1.59}, {"member": "CoSi₂(111)", "rev-vdW-DF2": -0.9, "r²SCAN+rVV10": -0.56, "optB88-vdW": -0.8, "RPBE": -1.41}]}, {"quantity": "the barrier, as the rise from the reactants to the highest of them, the top and the products, in eV", "methods_and_checks": ["Plane-wave PAW DFT. rev-vdW-DF2 made the structures and vibrations, from starts that learned potentials proposed, and r²SCAN+rVV10, optB88-vdW and RPBE are single points on those structures. optB88-vdW is close kin to rev-vdW-DF2, so their agreement shows little, and RPBE has no dispersion, so it binds large fragments too weakly. A star marks what is adsorbed. Each fragment is alone in its cell on a clean face, where a film that grows is crowded and rough. Energies are electronic, with no zero-point energy unless they say so. Against 15 barriers of small molecules on Ru, Rh, Ir and NiAl, derived from measurements (three are those of functionals that match molecular beams, one of them RPBE), the mean absolute error was 0.41 eV (46% of the mean size) in rev-vdW-DF2, 0.50 (55%) in r²SCAN+rVV10, 0.35 (39%) in optB88-vdW and 0.16 (18%) in RPBE. On average rev-vdW-DF2 put the 7 from the gas 0.56 eV (77%) too low, the 5 splittings on the surface 0.29 eV (31%) too low and the 3 recombinations 0.28 eV (22%) too high. In rev-vdW-DF2, 29 differences between them of over 0.2 eV (0.87 on average) were 58% off, and 86% had the right sign. So rev-vdW-DF2 missed our pass mark (0.2 eV and 25%, with differences under 50% off and 85% right in sign). RPBE met it. Trends between faces are barely tested. No measured case had a halogen, a precursor or a large ligand, or was on Mo or a silicide. In all 26 whole reactions that were checked against tabulated enthalpies (of metal halides, carbonyls and RuO₄), all four methods put the way from the gaseous precursor to the film too far uphill, by a mean 1.6 to 1.9 eV a molecule (47% to 57% of the mean size). Their spread doesn't show this error, and how it's shared among the steps is unknown."], "members": [{"member": "Co(0001)", "note": "On the lowest proposed path DFT couldn't converge this step's saddle, so the barrier is only an estimate, which may be too high or too low. Co(acac)2* changes the cell's moment by -1.5 μB in rev-vdW-DF2, but by +0.7 in r²SCAN+rVV10, so their magnetic states may differ. The top changes the cell's moment by -0.7 μB in rev-vdW-DF2, but by +2.4 in r²SCAN+rVV10, so their magnetic states may differ. Each method takes the free molecule at its own lowest spin, with 1 unpaired electron in rev-vdW-DF2, but 3 in r²SCAN+rVV10. On the surface they all began from rev-vdW-DF2's spin, so one that favours another may bind it too weakly, by up to several tenths of an eV. On PET-MAD the molecule broke as it landed in 18 of 112 tries, so it probably also has a faster way to split than this one.", "optB88-vdW": 1.38, "RPBE": 1.44}, {"member": "CoAl(110)", "note": "Co(acac)2* has a moment, but r²SCAN+rVV10 would make the whole slab a magnet. So that method ran without spin, and its energy includes rev-vdW-DF2's change with spin, of -0.01 eV. Co(acac)2* had the program's warning on its electronic state: unconfirmed state. Co(acac)* has a moment, but r²SCAN+rVV10 would make the whole slab a magnet. So that method ran without spin, and its energy includes rev-vdW-DF2's change with spin, of -0.55 eV. Co(acac)* had the program's warning on its electronic state: lower energy magnetic state. The top has a moment, but r²SCAN+rVV10 would make the whole slab a magnet. So that method ran without spin, and its energy includes rev-vdW-DF2's change with spin, of -0.06 eV. Each method takes the free molecule at its own lowest spin, with 1 unpaired electron in rev-vdW-DF2, but 3 in r²SCAN+rVV10. On the surface they all began from rev-vdW-DF2's spin, so one that favours another may bind it too weakly, by up to several tenths of an eV.", "rev-vdW-DF2": 1.42, "r²SCAN+rVV10": 1.67, "optB88-vdW": 1.32, "RPBE": 0.81}, {"member": "CoSi(100)", "note": "The reactants are still whole on both sides of this saddle, so it only changes how they're bound. Co(acac)* has a moment, but r²SCAN+rVV10 would make the whole slab a magnet. So that method ran without spin, and its energy includes rev-vdW-DF2's change with spin, of -0.03 eV. The top has a force of 0.52 eV/Å in the run that gave its energy. The top has a moment, but r²SCAN+rVV10 would make the whole slab a magnet. So that method ran without spin, and its energy includes rev-vdW-DF2's change with spin, of -0.28 eV. Each method takes the free molecule at its own lowest spin, with 1 unpaired electron in rev-vdW-DF2, but 3 in r²SCAN+rVV10. On the surface they all began from rev-vdW-DF2's spin, so one that favours another may bind it too weakly, by up to several tenths of an eV. ", "optB88-vdW": 0.79, "RPBE": 0.57}, {"member": "CoSi₂(110)", "note": "Each method takes the free molecule at its own lowest spin, with 1 unpaired electron in rev-vdW-DF2, but 3 in r²SCAN+rVV10. On the surface they all began from rev-vdW-DF2's spin, so one that favours another may bind it too weakly, by up to several tenths of an eV.", "rev-vdW-DF2": 0.94, "r²SCAN+rVV10": 0.51, "optB88-vdW": 0.9, "RPBE": 0.23}, {"member": "CoSi₂(111)", "note": "Each method takes the free molecule at its own lowest spin, with 1 unpaired electron in rev-vdW-DF2, but 3 in r²SCAN+rVV10. On the surface they all began from rev-vdW-DF2's spin, so one that favours another may bind it too weakly, by up to several tenths of an eV.", "r²SCAN+rVV10": 0.54, "optB88-vdW": 0.65, "RPBE": 0.35}]}]}